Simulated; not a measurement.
{"formula": "K3Gd(BH4)6", "space_group": "P2_1/c", "property": "magnetic ground state among collinear orders", "method": {"name": "r²SCAN", "program": "dft", "known_error": "On compounds whose moments are Gd's in our tests, it told rightly whether a magnet has a net moment or is an antiferromagnet in 74 of 88, and gave a net moment to 14 of the 68 antiferromagnets. Its competing phases and elements may have used one too. Put on one zero, their energies agreed within 0.13 meV per atom in nine of ten, but about one magnetic run in fifty ended in another state."}, "notes": ["The moments are spins alone, and a site's is that within a sphere whose radius is about 0.4 of its atom's shortest bond.", "This is the lowest state found from 11 collinear starts.", "The gap in r²SCAN is typically 20 to 30% too narrow, by our tests."], "caution": "Some of these results are doubtful; see the notes after them.", "structure": {"cell": {"a": 7.705, "b": 8.181, "c": 13.704, "beta": 123.99}, "sites": [["K", "2a", 0, 0, 0], ["K", "4e", 0.2493, -0.0754, 0.7627], ["Gd", "2d", 0.5, 0, 0.5], ["B", "4e", 0.1361, 0.6729, 0.9332], ["B", "4e", 0.2722, 0.2065, 0.9395], ["B", "4e", 0.4015, 0.5277, 0.7693], ["H", "4e", 0.0023, 0.7349, 0.8405], ["H", "4e", 0.0835, 0.2828, 0.3871], ["H", "4e", 0.1454, 0.5256, 0.9179], ["H", "4e", 0.2846, 0.5712, 0.7993], ["H", "4e", 0.1019, 0.688, 0.0089], ["H", "4e", 0.3065, 0.7361, 0.9672], ["H", "4e", 0.3309, 0.0654, 0.9596], ["H", "4e", 0.3536, 0.2236, 0.535], ["H", "4e", 0.328, 0.2294, 0.3801], ["H", "4e", 0.4324, 0.6416, 0.7241], ["H", "4e", 0.3267, 0.0902, 0.2056], ["H", "4e", 0.5706, 0.4852, 0.8573]], "relaxed_in": "r²SCAN", "starting_structure": "a calculated one from the Materials Project"}, "values": {"magnetic_order": "ferromagnetic", "kind_of_order_is_decided_in_this_method": false, "net_moment_μB_per_formula_unit": 7.0, "magnetisation_T": 0.23, "site_moments_μB": {"Gd": 6.87}}, "ground_state": {"method": "r²SCAN", "program": "dft", "energy_above_hull_meV_per_atom": 5}, "notes_on_the_results": {"notes": ["The crystal's relaxation moved far from the starting structure.", "The magnetic order is undecided, since the lowest states are too close to rank with confidence. One of them has opposed spins and no net moment, and the values are for another. The spins lie 7.7 Å or more apart and hardly couple, so they would be paramagnetic at all but the lowest temperatures."]}}